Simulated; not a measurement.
{"formula": "CaYAuGa", "space_group": "P4mm", "property": "plasma frequency and Fermi velocity", "method": {"name": "r²SCAN", "program": "The DFT code and BoltzTraP2 26.3.1", "known_error": "In our tests on 28 metals, its plasma frequencies missed the measured ones by 13% in the median and were mostly too high, most of all in the magnets Fe and FeSn, at 1.7 and 2.6 times the measured."}, "notes": ["BoltzTraP2 interpolated the bands from 216 irreducible k-points. The sums over the Fermi surface are at 300 K, without spin–orbit coupling. The plasma frequency is Drude's, unscreened. All electrons are taken to have one mean free path λ, which isn't calculated. Correlations that make electrons heavier are left out."], "structure": {"cell": {"a": 3.608, "c": 7.233}, "sites": [["Ca", "1a", 0, 0, 0], ["Y", "1a", 0, 0, 0.4929], ["Au", "1b", 0.5, 0.5, 0.2669], ["Ga", "1b", 0.5, 0.5, 0.7319]], "relaxed_in": "r²SCAN", "starting_structure": "a calculated one from the Alexandria database"}, "values": {"plasma_frequency_eV": 4.18, "rms_fermi_velocity_1e5_m_per_s": 5.9, "resistivity_times_mean_free_path_1e-16_ohm_m2": 17.0, "lowest_plasma_frequency_eV": 3.33, "highest_plasma_frequency_eV": 4.55, "resistivity_times_mean_free_path_along_best_axis_1e-16_ohm_m2": 14.5, "resistivity_times_mean_free_path_along_worst_axis_1e-16_ohm_m2": 26.3}, "ground_state": {"method": "r²SCAN", "program": "dft", "energy_above_hull_meV_per_atom": 83, "magnetic_order": "none"}, "notes_on_the_results": {"notes": ["The plasma frequency is 4.55 eV in the ab plane and 3.33 along c, with a root mean square of 4.18. On their own k-mesh, these sums have 0.45 states per eV and atom at the Fermi level.", "The resistivity times λ is 14.5 × 10⁻¹⁶ Ω m² in the ab plane and 26.3 along c, with a harmonic mean of 17.0."]}, "run_times": {"this_property": ["r²SCAN single point with band energies, 3 runs (4 atoms, 486 k-points): from 30 s (bands at 90 k-points) to 46 s (bands at 320 k-points) on 4 vCPUs (Intel Xeon), summing to 2.0 min.", "BoltzTraP2, band interpolation and Boltzmann transport, 2 runs (4 atoms, 5 bands): 7 s (90 irreducible k-points) and 7 s (216 irreducible k-points) on 4 vCPUs (AMD EPYC).", "Together these used 8.9 vCPU-minutes."]}}